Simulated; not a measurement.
{"formula": "In(NO3)3", "space_group": "Cc", "property": "relaxed structure and formation energy", "method": {"name": "r²SCAN", "program": "dft", "known_error": "On oxides and halides in our tests, it missed measured formation enthalpies by 0.07 eV per atom and volumes by 1% on average. Its competing phases and elements may have used one too. Put on one zero, their energies agreed within 0.13 meV per atom in nine of ten, but about one magnetic run in fifty ended in another state."}, "notes": ["A learned potential took the relaxation's first steps, and DFT finished it. No distortion of lower symmetry was looked for, except any that an order of spins or orbitals brings, so the crystal may be unstable against one.", "The hull is built from a list of measured and predicted phases of these elements, in the same method. Most of those were relaxed by a learned potential and then loosely by DFT, which in a few left the potential's cell as it was.", "A label such as N1 counts that element's sites, in the structure's order.", "The formation energy is relative to tetragonal In, N₂ molecules and O₂ molecules.", "Our list of phases has no other structure of this formula, so none was compared.", "The gap in r²SCAN is typically 20 to 30% too narrow, by our tests."], "caution": "Some of these results are doubtful; see the notes after them.", "values": {"formation_energy_eV_per_atom": -0.53, "energy_above_hull_meV_per_atom": 0, "cohesive_energy_eV_per_atom": 3.79, "band_gap_eV": 3.82, "gap_is_direct": true, "least_direct_gap_eV": 3.82, "density_g_per_cm3": 2.55, "volume_Å3_per_atom": 15.07, "magnetic_order": "none", "dimensions_of_bonding": 3, "is_polar": true, "nearest_neighbours_Å": {"N–O": 1.21, "In–O": 2.18}, "neighbours": {"In": "8 O at 2.18 to 2.39 Å", "N1, N2 and N3": "3 O at 1.21 to 1.28 Å", "O1, O3, O4, O5, O6, O7, O8 and O9": "1 N at 1.24 to 1.28 Å and 1 In at 2.18 to 2.39 Å (N–O–In 91 to 134°)", "O2": "1 N at 1.21 Å"}, "lowest_mixture_of_other_formulas": [{"formula": "In(NO2)(NO3)4", "space_group": "C2", "share_of_atoms": 0.923, "formation_energy_eV_per_atom": -0.404, "structure_is_by_analogy": true}, {"formula": "In2O3", "space_group": "Ia-3", "share_of_atoms": 0.077, "formation_energy_eV_per_atom": -1.851, "structure_is_from": "the Materials Project"}], "energy_above_that_mixture_meV_per_atom": -15}, "measured": ["Measured on In(NO3)3 (phase not stated): formation enthalpy -632 kJ/mol, or -0.504 eV/atom (298.15 K)."], "structure": {"cell": {"a": 13.713, "b": 7.641, "c": 8.842, "beta": 122.23}, "sites": [["In", "4a", 0, 0.2292, 0], ["N", "4a", 0.0294, 0.4918, 0.7616], ["N", "4a", 0.2309, 0.162, 0.1845], ["N", "4a", 0.4321, 0.4388, 0.6996], ["O", "4a", 0.0424, 0.3321, 0.8116], ["O", "4a", 0.0559, 0.3864, 0.3635], ["O", "4a", 0.1615, 0.0593, 0.0649], ["O", "4a", 0.1908, 0.2958, 0.2156], ["O", "4a", 0.3361, 0.1312, 0.2678], ["O", "4a", 0.3648, 0.3312, 0.5858], ["O", "4a", 0.4074, 0.5103, 0.8023], ["O", "4a", 0.4879, 0.0118, 0.5952], ["O", "4a", 0.5246, 0.4723, 0.7075]], "relaxed_in": "r²SCAN", "before_relaxation": {"source": "a calculated one from the Alexandria database", "space_group": "Cc", "cell": {"a": 14.362, "b": 7.643, "c": 8.93, "beta": 124.44}, "sites": [["In", "4a", 0, 0.2241, 0], ["N", "4a", 0.029, 0.4777, 0.7586], ["N", "4a", 0.228, 0.1623, 0.1934], ["N", "4a", 0.4104, 0.4045, 0.7085], ["O", "4a", 0.0266, 0.3131, 0.7915], ["O", "4a", 0.0682, 0.4093, 0.3764], ["O", "4a", 0.1556, 0.048, 0.0865], ["O", "4a", 0.1916, 0.3049, 0.2152], ["O", "4a", 0.3314, 0.1317, 0.2707], ["O", "4a", 0.3448, 0.285, 0.6193], ["O", "4a", 0.3998, 0.4943, 0.8188], ["O", "4a", 0.4871, 0.0098, 0.5905], ["O", "4a", 0.4932, 0.4444, 0.694]]}}, "notes_on_the_results": {"notes": ["The crystal's relaxation moved far from the starting structure.", "Through its 8 O, In shares edges with 2 N, and corners with 4 N. Through its 3 O, N1 shares corners with 2 In. Through their 3 O, N2 and N3 each share an edge with 1 In, and a corner with 1 In.", "No moments survive from a start with parallel spins.", "The band gap is direct, at Γ."]}, "run_times": {"relaxation_and_ground_state": ["The learned potential PET-MAD, first guess at the structure, which DFT may not use (26 atoms): 14 s on 4 vCPUs (AMD EPYC).", "r²SCAN single point, 2 runs (26 atoms): 9 s (3×3×3 k-mesh, spin-polarised) and 12 s (120 k-points) on 16 vCPUs (AMD EPYC).", "r²SCAN relaxation (26 atoms, 3×3×3 k-mesh, 9 steps): 16 s on 16 vCPUs (AMD EPYC).", "r²SCAN single point with band energies, 2 runs (26 atoms, 3×3×3 k-mesh): 11 s (bands at 20 k-points) and 14 s (bands at 76 k-points) on 16 vCPUs (AMD EPYC).", "Together these used 17 vCPU-minutes."]}}